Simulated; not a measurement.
{"formula": "Mg5MnRh6", "space_group": "Cmmm", "property": "vacancy", "of": {"defect": "Mn vacancy", "ends_as": "Rh on Mn's site beside a vacancy of Rh", "charge": 0}, "method": {"name": "r²SCAN supercell, relaxed in a fixed cell", "program": "dft", "known_error": "In 25 pure metals the vacancy's energy was 0.3 eV from the measured one on average and up to 1.1 eV off; no alloy or metallic compound was checked, and of magnetic compounds only two oxides, whose O vacancies were 0.3 and 0.9 eV too high."}, "notes": ["It is in an antiferromagnetic supercell of 96 atoms that repeats every 11.1 Å.", "In the compound the chemical potential of Mn is at most its element's, and wherever it is lower, the vacancy costs less by as much.", "The remaining notes are on the crystal's structure and ground state.", "r²SCAN can give a metal moments that are too large, or that the real one lacks, and can choose the wrong order."], "values": {"formation_energy_with_its_atom_put_in_its_element_eV": 2.56, "the_same_with_no_atom_moved_eV": 3.76, "element_as": "antiferromagnetic δ-Mn (space group Im-3m, lower in r²SCAN than its usual form)", "change_of_net_moment_muB": 2.5}, "structure": {"cell": {"a": 4.345, "b": 13.039, "c": 6.154}, "sites": [["Mg", "2a", 0, 0, 0], ["Mg", "4i", 0, 0.3333, 0], ["Mg", "4j", 0, 0.3318, 0.5], ["Mn", "2d", 0, 0, 0.5], ["Rh", "4l", 0, 0.5, 0.2584], ["Rh", "8n", 0, 0.1634, 0.2528]], "relaxed_in": "r²SCAN", "starting_structure": "a calculated one from the Alexandria database"}, "ground_state": {"method": "r²SCAN", "program": "dft", "energy_above_hull_meV_per_atom": 0, "magnetic_order": "antiferromagnetic"}, "notes_on_the_results": {"notes": ["Relaxing moves the nearest atoms: 8 Rh by between 2.53 Å inwards and 0.03 Å outwards; 6 Mg by 0.04 Å inwards on average. One Rh atom moves into the empty site and leaves its own, so the defect is an antisite beside a vacancy of Rh. The distances that shorten by 0.4 Å or more, to under 3.6 Å, are 3 Rh–Rh from 3.04 to 2.63 Å, 1 Rh–Rh from 5.24 to 2.64 Å, 3 Rh–Rh from 4.27 to 2.67 Å and 3 Mg–Rh from 5.07 to 3.14 Å.", "A learned potential (PET-OMat) gave DFT its first guess. It also pushed the atoms around this vacancy to look for other minima, and the lowest that it reached in that way led DFT to the form that counts. Such a search can miss a still lower one. Also relaxed: the same site from the undistorted crystal, 1.10 eV higher (its largest move is Rh's 0.12 Å). That comparison is only on the relaxation's coarser k-points."]}, "run_times": {"this_property": ["The learned potential PET-OMat, relaxations of a supercell with a vacancy (95 atoms, 1 defect position): 52 s on 16 vCPUs (AMD EPYC).", "r²SCAN relaxation in a fixed cell, 3 runs (16 k-points, spin-polarised): from 84 s (95 atoms, 5 steps) to 4.6 min (95 atoms, 4 steps) on 16 vCPUs (AMD EPYC), summing to 9.2 min.", "r²SCAN single point, 3 runs (spin-polarised): from 19 s (24 atoms, 4×4×4 k-mesh) to 4.5 min (24 atoms, 480 k-points) on 16 vCPUs (AMD EPYC), summing to 7.5 min.", "r²SCAN single point (95 atoms, 120 k-points, spin-polarised): 23 min on 32 vCPUs (Intel Xeon).", "Together these used 17 vCPU-hours.", "Its runs, timed or not, include those on the perfect crystal, but not any shared ones behind its element's energy."]}}